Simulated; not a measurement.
{"formula": "SrPbCdO2Cl2", "space_group": "Cm", "property": "Bader charges", "method": {"name": "r²SCAN, with Bader's analysis of the density", "program": "our DFT code", "known_error": "In our tests on over 100 crystals, our DFT code's and VASP's mean charges of an element differed by 0.01 e in the median, and by about 0.3 e at most, in perchlorates, where our DFT code's match a calculation with all the electrons."}, "notes": ["Sites are numbered by element in the order of the structure's list, and are given only where an element's atoms differ by 0.05 e or more.", "A Bader charge is not an oxidation state: in a salt it's usually smaller, and in an alloy it also counts how the atoms share the space.", "Our own script averages the atoms' charges, and gives any maximum of the density on a bond between two like atoms of a non-metal or metalloid to those atoms.", "The values leave out spin–orbit coupling.", "The remaining notes are on the crystal's structure and ground state.", "The gap in r²SCAN is typically 20 to 30% too narrow, by our tests.", "With spin–orbit coupling a gap in r²SCAN is usually too narrow, so it needn't be nearer the real one than the gap without."], "structure": {"cell": {"a": 12.241, "b": 3.887, "c": 7.506, "beta": 121.97}, "sites": [["Sr", "2a", 0, 0, 0], ["Pb", "2a", 0.3763, 0, 0.5123], ["Cd", "2a", 0.1827, 0, 0.7338], ["O", "2a", 0.3721, 0, 0.8106], ["O", "2a", 0.9943, 0, 0.6638], ["Cl", "2a", 0.6007, 0, 0.3822], ["Cl", "2a", 0.7311, 0, 0.0383]], "relaxed_in": "r²SCAN", "starting_structure": "a calculated one from the Open Quantum Materials Database"}, "values": {"mean_charges_e": {"Sr": 1.63, "Pb": 1.3, "Cd": 1.2, "O": -1.28, "Cl": -0.79}, "charges_of_unlike_sites_e": {"O1": -1.31, "O2": -1.25}, "mean_basin_volumes_Å3": {"Sr": 18.4, "Pb": 25.1, "Cd": 16.7, "O": 15.1, "Cl": 30.6}}, "ground_state": {"method": "r²SCAN", "program": "our DFT code", "energy_above_hull_meV_per_atom": 15, "magnetic_order": "none"}, "run_times": {"this_property": ["Our DFT code, r²SCAN single point with Bader charges (7 atoms, 240 k-points): 30 s on 4 vCPUs (Intel Xeon)."]}}